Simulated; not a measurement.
{"series": "The (210) twin boundary in monoclinic crystals", "what_changes": "the crystal", "about": "These values are gathered from the members' own records, and the series may have further members that aren't given here. A pair of members is compared in the methods that have both. The methods disagree on it if two put it in opposite orders, each by more than any stated margin, and it's otherwise too close to tell if one is within that margin. Signs are counted likewise. A percentage is null where the mean size is within the margin. Agreement between methods doesn't show that they're right.", "quantities": [{"quantity": "the boundary's energy, in J/m²", "methods_and_checks": [{"for": ["HfO2"], "about": "DFT at 0 K in the DFT code, on the lowest form that a search with potentials found, but for any that was set aside. r²SCAN relaxed it, and HSE06 and PBEsol are single points, scaled to their own bulk volumes. The boundary has the crystal's own composition. The parted faces keep the boundary's repeat, or a small multiple of it, with no larger reconstruction, and may keep part of the boundary. A larger repeat or a further search may find a weaker cut. Too few measurements could be compared to pass or fail our energies of oxides' boundaries. The mean error of r²SCAN was 0.83 J/m² for 2 loosely measured polycrystals, MgO and Al₂O₃ (45% of their size). Two or three ordered boundaries stood for each."}, {"for": ["ZrO2"], "about": "DFT at 0 K in the DFT code, on the lowest form that a search with potentials found, but for any that was set aside. r²SCAN relaxed it, and HSE06 and PBEsol are single points, scaled to their own bulk volumes. The boundary has the crystal's own composition. The parted faces keep the boundary's repeat, with no larger reconstruction, and may keep part of the boundary. A larger repeat or a further search may find a weaker cut. Too few measurements could be compared to pass or fail our energies of oxides' boundaries. The mean error of r²SCAN was 0.83 J/m² for 2 loosely measured polycrystals, MgO and Al₂O₃ (45% of their size). Two or three ordered boundaries stood for each."}], "members": [{"member": "HfO2", "note": "Few or none of the search's random starts led straight to this form, so a lower one may well exist.", "r²SCAN": 1.608, "HSE06": 1.634, "PBEsol": 1.514}, {"member": "ZrO2", "r²SCAN": 1.668, "HSE06": 1.692, "PBEsol": 1.603}], "agreement": {"margin": 0.02, "all methods": {"on_each_member's_sign": {"agree": 2, "disagree": 0}, "on_each_pair's_order": {"agree": 1, "disagree": 0}}, "HSE06 against r²SCAN": {"on_each_member's_sign": {"agree": 2, "disagree": 0}, "on_each_pair's_order": {"agree": 1, "disagree": 0}, "mean_difference": 0.025, "mean_absolute_difference_as_percent_of_the_mean_size": 1.5, "mean_absolute_difference_in_changes_between_members_as_percent_of_their_mean_size": 3.3}, "PBEsol against r²SCAN": {"on_each_member's_sign": {"agree": 2, "disagree": 0}, "on_each_pair's_order": {"agree": 1, "disagree": 0}, "mean_difference": -0.0795, "mean_absolute_difference_as_percent_of_the_mean_size": 4.9, "mean_absolute_difference_in_changes_between_members_as_percent_of_their_mean_size": 48.3}}}, {"quantity": "the work of separation, in J/m²", "methods_and_checks": [{"for": ["HfO2"], "about": "DFT at 0 K in the DFT code, on the lowest form that a search with potentials found, but for any that was set aside. r²SCAN relaxed it, and HSE06 and PBEsol are single points, scaled to their own bulk volumes. The boundary has the crystal's own composition. The parted faces keep the boundary's repeat, or a small multiple of it, with no larger reconstruction, and may keep part of the boundary. A larger repeat or a further search may find a weaker cut. Too few measurements could be compared to pass or fail our energies of oxides' boundaries. The mean error of r²SCAN was 0.83 J/m² for 2 loosely measured polycrystals, MgO and Al₂O₃ (45% of their size). Two or three ordered boundaries stood for each."}, {"for": ["ZrO2"], "about": "DFT at 0 K in the DFT code, on the lowest form that a search with potentials found, but for any that was set aside. r²SCAN relaxed it, and HSE06 and PBEsol are single points, scaled to their own bulk volumes. The boundary has the crystal's own composition. The parted faces keep the boundary's repeat, with no larger reconstruction, and may keep part of the boundary. A larger repeat or a further search may find a weaker cut. Too few measurements could be compared to pass or fail our energies of oxides' boundaries. The mean error of r²SCAN was 0.83 J/m² for 2 loosely measured polycrystals, MgO and Al₂O₃ (45% of their size). Two or three ordered boundaries stood for each."}], "members": [{"member": "HfO2", "note": "Few or none of the search's random starts led straight to this form, so a lower one may well exist.", "r²SCAN": 2.16, "HSE06": 1.86, "PBEsol": 2.02}, {"member": "ZrO2", "r²SCAN": 1.88, "HSE06": 1.59, "PBEsol": 1.73}], "agreement": {"margin": 0.04, "all methods": {"on_each_member's_sign": {"agree": 2, "disagree": 0}, "on_each_pair's_order": {"agree": 1, "disagree": 0}}, "HSE06 against r²SCAN": {"on_each_member's_sign": {"agree": 2, "disagree": 0}, "on_each_pair's_order": {"agree": 1, "disagree": 0}, "mean_difference": -0.295, "mean_absolute_difference_as_percent_of_the_mean_size": 14.6, "mean_absolute_difference_in_changes_between_members_as_percent_of_their_mean_size": 3.6}, "PBEsol against r²SCAN": {"on_each_member's_sign": {"agree": 2, "disagree": 0}, "on_each_pair's_order": {"agree": 1, "disagree": 0}, "mean_difference": -0.145, "mean_absolute_difference_as_percent_of_the_mean_size": 7.2, "mean_absolute_difference_in_changes_between_members_as_percent_of_their_mean_size": 3.6}}}, {"quantity": "the excess volume, in Å³/Å²", "methods_and_checks": [{"for": ["HfO2"], "about": "DFT at 0 K in the DFT code, on the lowest form that a search with potentials found, but for any that was set aside. r²SCAN relaxed it, and HSE06 and PBEsol are single points, scaled to their own bulk volumes. The boundary has the crystal's own composition. The parted faces keep the boundary's repeat, or a small multiple of it, with no larger reconstruction, and may keep part of the boundary. A larger repeat or a further search may find a weaker cut. Too few measurements could be compared to pass or fail our energies of oxides' boundaries. The mean error of r²SCAN was 0.83 J/m² for 2 loosely measured polycrystals, MgO and Al₂O₃ (45% of their size). Two or three ordered boundaries stood for each."}, {"for": ["ZrO2"], "about": "DFT at 0 K in the DFT code, on the lowest form that a search with potentials found, but for any that was set aside. r²SCAN relaxed it, and HSE06 and PBEsol are single points, scaled to their own bulk volumes. The boundary has the crystal's own composition. The parted faces keep the boundary's repeat, with no larger reconstruction, and may keep part of the boundary. A larger repeat or a further search may find a weaker cut. Too few measurements could be compared to pass or fail our energies of oxides' boundaries. The mean error of r²SCAN was 0.83 J/m² for 2 loosely measured polycrystals, MgO and Al₂O₃ (45% of their size). Two or three ordered boundaries stood for each."}], "members": [{"member": "HfO2", "note": "Few or none of the search's random starts led straight to this form, so a lower one may well exist.", "r²SCAN": 0.06}, {"member": "ZrO2", "r²SCAN": 0.16}]}]}